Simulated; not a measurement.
{"formula": "LaAgAl2", "space_group": "Cmcm", "property": "optical response and colour of a metal", "method": {"name": "r²SCAN", "program": "dft", "known_error": "In our tests on 21 metals, its reflectance near 633 nm missed the measured one by 4 percentage points in the median, but by 19 to 28 in copper, TiN and AuAl₂, and in an earlier test by 38 in VN."}, "notes": ["The spectrum is that of independent particles, without local fields or spin–orbit coupling. The free electrons' damping isn't calculated, but taken as 0.1 eV. The transitions between bands are smeared by 0.1 eV, and their lifetimes, which would smooth peaks and dips, are left out.", "A reflectance is a flat surface's at normal incidence, and the colour is that of its mirror reflection in daylight. They and ε are means over polarisations. The film is free-standing and has that mean ε, and the sunlight is AM1.5G. The sphere is far smaller than the wavelength, and a value for a range is a mean over photon energy.", "r²SCAN puts the filled d bands of Ag too high, so any transitions from them begin too low, in a true metal by some tenths of an eV. r²SCAN misplaces the f levels of La, so the transitions from or to them are unreliable.", "The lowest plasmon is taken as the first energy at which ε₁ rises through zero with an ε₂ under 2, or under 5 if that zero is sharp. The strongest peak of energy loss can lie far higher. Over 8 eV ε₁ often grazes zero, so the plasmon can be many eV wide, and another zero could have counted. Its energy hasn't been tested against measurement."], "values": {"unscreened_plasma_energy_of_free_electrons_eV": 4.38, "least_unscreened_plasma_energy_over_polarisations_eV": 3.48, "polarisation_of_plasmon_and_onset": "along c", "lowest_plasmon_eV": 12.13, "interband_onset_eV": null, "reflectance_percent": {"450 nm": 50, "550 nm": 51, "633 nm": 52, "650 nm": 52}, "permittivity_at_633_nm": {"ε1": -1.3, "ε2": 16}, "interband_ε2": {"0.5 eV": 49, "0.75 eV": 24, "1 eV": 21, "1.25 eV": 21, "1.5 eV": 18, "2 eV": 16, "3 eV": 9.4, "5 eV": 8.2}, "plasmonic_quality_−ε1/ε2_at_633_nm": 0.08, "colour_CIELAB": {"L*": 77, "a*": -1, "b*": 2, "C*": 2}, "sunlight_absorbed_by_an_opaque_piece_percent": 43, "daylight_through_a_10_nm_film_percent": 29, "width_of_hyperbolic_range_eV": 0.0, "absorption_of_a_small_sphere_in_water_um2_per_um3": {"400 to 700 nm": 20, "700 to 1350 nm": 7.2}, "mean_interband_ε2_from_800_to_2500_nm": 24}, "structure": {"cell": {"a": 4.46, "b": 18.472, "c": 4.453}, "sites": [["La", "4c", 0, 0.1057, 0.25], ["Ag", "4c", 0, 0.3257, 0.25], ["Al", "4c", 0, 0.4648, 0.25], ["Al", "4c", 0, 0.7505, 0.25]], "relaxed_in": "r²SCAN", "starting_structure": "a calculated one from the Alexandria database"}, "ground_state": {"method": "r²SCAN", "program": "dft", "energy_above_hull_meV_per_atom": 38, "magnetic_order": "none"}, "notes_on_the_results": {"notes": ["The free electrons' plasma energy is 4.38 eV (4.5 along a, 3.5 along b and 5.0 along c). The plasmon is given for light polarised along c, where the crystal conducts best. With the transitions between bands, the lowest plasmon lies at 12.13 eV, where that polarisation's ε₁ rises through zero and ε₂, with the free electrons' part, is 0.49.", "For light polarised along c, the ε₂ of the transitions between bands is already over 1 at 0.3 eV, the lowest energy that is looked at, so no onset is given. A clear window, in which it stays under 1 just above the plasmon, is looked for only where the plasmon lies under 5 eV.", "At 633 nm, depending on the polarisation, it reflects 51% along a, 50% along b and 55% along c, a contrast of 5 points.", "The absorption of a small sphere of it in water has no strong, clear peak between 0.5 and 5 eV, but rises to 63 μm² per μm³ by 5 eV. The sphere's plasmon needs ε₁ near −3.5 and a small ε₂.", "From 3.16 eV to 4.20 eV, ε₁ is negative for one polarisation and positive for another, and that is the widest of several such stretches. But to count as hyperbolic it has to be larger in size than ε₂ in both, and no such range is 0.05 eV wide. Within that stretch it comes nearest at 3.63 eV, where ε is 1.2 + 9.6i along a, −1.2 + 10i along b and −0.61 + 8.7i along c.", "The remaining notes are on the crystal's structure and ground state.", "Another structure of this formula, one built by analogy with a form of PrAgAl₂, in space group R-3m, lies 21 meV per atom below the crystal."]}, "run_times": {"this_property": ["r²SCAN single point with independent-particle optics (8 atoms, 320 k-points, 160-point k-mesh for the optics, 114 bands, k·p interpolation between the k-points): 1.9 min on 4 vCPUs (Intel Xeon)."]}}